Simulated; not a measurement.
{"formula": "CsTl(SeH)2", "space_group": "I4/m", "property": "refractive index and optical absorption", "method": {"name": "r²SCAN+rVV10 by independent particles, moved to HSE06's gap, without excitons, local fields, phonons or spin–orbit coupling", "program": "dft", "known_error": "In our tests on 54 crystals with direct gaps over 1.2 eV, it missed the refractive index measured below the gap by 3% on average, while Abbe numbers were about a quarter too high, and absorption near the edge was often only half the measured."}, "notes": ["If p, d or f levels of Tl form a band edge, spin–orbit coupling mixes them, which can brighten a weak or forbidden transition, though not one that parity forbids, and can shrink the spread between polarisations.", "The onsets share the error of HSE06's gap. In our tests on 56 compounds of Tl, Pb or Bi, HSE06 without spin–orbit coupling missed the measured gap by 0.5 eV on average, and was usually too wide.", "Coordinates of k are in the reciprocal axes of the conventional cell.", "The remaining notes are on the crystal's structure and ground state.", "The gap in r²SCAN+rVV10 is typically 20 to 30% too narrow, by our tests.", "With spin–orbit coupling a gap in r²SCAN+rVV10 is usually too narrow, so it needn't be nearer the real one than the gap without."], "caution": "Some of these results are doubtful; see the notes after them.", "values": {"refractive_index_at_long_wavelengths": 2.29, "electronic_permittivity": 5.24, "refractive_index_at_589_nm": 2.47, "refractive_index_at_589_nm_by_polarisation": {"across c": 2.51, "along c": 2.41}, "birefringence_at_long_wavelengths": 0.088, "birefringence_at_589_nm": 0.097, "abbe_number": null, "onset_of_direct_absorption_at_1_per_μm_eV": 2.84, "onset_above_band_gap_eV": 0.29, "onset_of_direct_absorption_at_10_per_μm_eV": 3.38, "direct_absorption_at_589_nm_per_μm": 0, "efficiency_of_an_ideal_solar_cell_0.5_μm_thick_by_direct_absorption_percent": 7.0}, "structure": {"cell": {"a": 8.004, "c": 9.514}, "sites": [["Cs", "4d", 0, 0.5, 0.25], ["Tl", "4e", 0, 0, 0.2043], ["H", "8h", 0.2375, 0.4066, 0], ["Se", "8h", 0.2213, 0.7575, 0]], "relaxed_in": "r²SCAN+rVV10", "starting_structure": "a calculated one, made by putting other elements into a structure from the Materials Project or the Crystallography Open Database and relaxing it with the learned potential PET-OMat"}, "ground_state": {"method": "r²SCAN+rVV10", "program": "dft", "energy_above_hull_meV_per_atom": 21, "magnetic_order": "none"}, "notes_on_the_results": {"notes": ["Every transition is moved up by 0.41 eV, which makes the least direct gap 2.55 eV, as in HSE06. That is also its band gap.", "The transition across r²SCAN+rVV10's least direct gap, at the zone-boundary point k = (0, 0, 1), is forbidden or nearly so: its Kane energy 2|p|²/m is under 0.01 eV. The first transition at that point whose mean Kane energy is 1 eV or more lies 0.07 eV higher.", "Some polarisation reaches 1 per μm at 2.64 eV, and at 3.12 eV all of them do, a spread of 0.47 eV. By axis, it is first reached at 3.12 eV across c and 2.64 eV along c.", "Up to 10 eV, the mean ε₂, smoothed by 0.1 eV, has peaks of 8.4 at 3.8 eV and 4.4 at 7.8 eV.", "The mean index rises by 0.1874 from 656 to 486 nm, for an Abbe number of 7.9, which doesn't count, since the crystal absorbs at or near those wavelengths.", "Sunlight (AM1.5G) offers 5.6 mA/cm² above the band gap of 2.55 eV, of which a film 500 nm thick on a mirror, with no reflection at its front, absorbs 3.4. With only the radiative loss of a perfect absorber with that gap, a film's efficiency would be 7.0%.", "Spin–orbit coupling, which is left out, narrows the least direct gap by 0.20 eV, and may move the onsets by as much."]}, "run_times": {"this_property": ["HSE06 single point with band energies (12 atoms, 3×3×3 k-mesh, bands at 5 k-points): 17 s on 16 vCPUs (Intel Xeon).", "r²SCAN+rVV10 single point with independent-particle optics (12 atoms, 4×4×4 k-mesh, 112 bands, k·p interpolation between the k-points): 34 s on 4 vCPUs (AMD EPYC).", "r²SCAN+rVV10 single point with independent-particle optics (12 atoms, 4×4×4 k-mesh, 1 k-point for the optics, 22 empty bands): 20 s on 4 vCPUs (AMD EPYC).", "Together these used 8.1 vCPU-minutes."]}}